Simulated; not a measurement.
{"formula": "Na2ThSnSe4", "space_group": "P2/m", "property": "relaxed structure and formation energy", "method": {"name": "r²SCAN+rVV10", "program": "our DFT code"}, "notes": ["A learned potential took the relaxation's first steps, and DFT finished it. No distortion of lower symmetry was looked for, except any that an order of spins or orbitals brings, so the crystal may be unstable against one.", "The values with spin–orbit coupling rest on a further run, with no atom moved. All the others leave it out. In our tests on ThN and ThTe, the coupling raised the formation energy by 0.01 eV per atom in our DFT code, but by 0.06 and 0.03 in VASP.", "The hull is built from a list of measured and predicted phases of these elements, in the same method. Most of those were relaxed by a learned potential and then loosely by DFT, which in a few left the potential's cell as it was.", "In our tests the cohesive energies of Th to Cm missed by up to 1 eV per atom.", "A label such as Na1 counts that element's sites, in the structure's order.", "The formation energy is relative to bcc Na, fcc Th, grey Sn and trigonal Se.", "Our list of phases has no other structure of this formula, so none was compared.", "Thorium has no stable isotope, so this crystal is radioactive.", "The gap in r²SCAN+rVV10 is typically 20 to 30% too narrow, by our tests."], "structure": {"cell": {"a": 7.192, "b": 4.272, "c": 7.459, "beta": 109.41}, "sites": [["Na", "1a", 0, 0, 0], ["Na", "1f", 0, 0.5, 0.5], ["Th", "1e", 0.5, 0.5, 0], ["Sn", "1g", 0.5, 0, 0.5], ["Se", "2m", 0.2619, 0, 0.7608], ["Se", "2n", 0.2618, 0.5, 0.2427]], "relaxed_in": "r²SCAN+rVV10", "before_relaxation": {"source": "a calculated one from the Alexandria database", "space_group": "P2/m", "cell": {"a": 7.331, "b": 4.311, "c": 7.53, "beta": 109.21}, "sites": [["Na", "1a", 0, 0, 0], ["Na", "1f", 0, 0.5, 0.5], ["Th", "1e", 0.5, 0.5, 0], ["Sn", "1g", 0.5, 0, 0.5], ["Se", "2m", 0.2669, 0, 0.7639], ["Se", "2n", 0.2654, 0.5, 0.242]]}}, "values": {"formation_energy_eV_per_atom": -1.408, "energy_above_hull_meV_per_atom": 32, "cohesive_energy_eV_per_atom": 4.27, "band_gap_eV": 1.28, "gap_is_direct": false, "least_direct_gap_eV": 1.46, "density_g_per_cm3": 5.47, "volume_Å3_per_atom": 27.02, "magnetic_order": "none", "formation_energy_with_spin_orbit_eV_per_atom": -1.404, "band_gap_with_spin_orbit_eV": 1.27, "least_direct_gap_with_spin_orbit_eV": 1.45, "dimensions_of_bonding": 3, "is_polar": false, "nearest_neighbours_Å": {"Th–Se": 2.88, "Na–Se": 2.99, "Sn–Se": 2.99}, "neighbours": {"Na1": "6 Se (2 at 2.99 and 4 at 3.02 Å) [NaSe₆ octahedron]", "Na2": "6 Se (4 at 3.08 and 2 at 3.10 Å) [NaSe₆ octahedron]", "Th": "6 Se (2 at 2.88 and 4 at 2.94 Å) [ThSe₆ octahedron, angles 87 to 93°]", "Sn": "6 Se (2 at 2.99 and 4 at 3.00 Å) [SnSe₆ octahedron, angles 85 to 95°]", "Se1": "2 Th at 2.94 Å, 1 Sn at 2.99 Å and 3 Na (1 at 2.99 and 2 at 3.08 Å)", "Se2": "1 Th at 2.88 Å, 2 Sn at 3.00 Å and 3 Na (2 at 3.02 and 1 at 3.10 Å)"}, "lowest_mixture_of_other_formulas": [{"formula": "Na2ThSe3", "space_group": "C2/m", "share_of_atoms": 0.75, "formation_energy_eV_per_atom": -1.76, "structure_is_from": "Alexandria"}, {"formula": "SnSe", "space_group": "Pnma", "share_of_atoms": 0.25, "formation_energy_eV_per_atom": -0.478, "structure_is_from": "the Materials Project"}], "energy_above_that_mixture_meV_per_atom": 32}, "notes_on_the_results": {"notes": ["Through its 6 Se, Na1 shares edges with 6 Na, 4 Th and 2 Sn, and corners with 6 Sn. Through its 6 Se, Na2 shares edges with 6 Na, 2 Th and 4 Sn, and corners with 6 Th. Through its 6 Se, Th shares edges with 6 Na, 2 Th and 4 Sn, and corners with 6 Na. Through its 6 Se, Sn shares edges with 6 Na, 4 Th and 2 Sn, and corners with 6 Na.", "No moments survive from a start with parallel spins.", "The band gap is indirect, from a point near k = (0, 0.06, 0.5) to Γ. The least direct gap lies at the zone-boundary point k = (0.5, 0, −0.5). Here k is in the reciprocal axes of the conventional cell."], "on_the_method": {"known_error": "On compounds with a large volume per atom in our tests, it missed measured formation enthalpies by 0.06 eV per atom and volumes by 1.7% on average. Its competing phases and elements may have used any of our builds. Put on one zero, their energies agreed within 0.13 meV per atom in nine of ten, but about one magnetic run in fifty ended in another state."}}, "run_times": {"relaxation_and_ground_state": ["The learned potential PET-MAD, first guess at the structure, which DFT may not use (8 atoms): 8 s on 4 vCPUs (AMD EPYC).", "Our DFT code, r²SCAN+rVV10 single point, 3 runs (8 atoms): from 14 s (32 k-points) to 22 s (180 k-points) on 4 vCPUs (Intel Xeon), summing to 52 s.", "Our DFT code, r²SCAN+rVV10 relaxation (8 atoms, 48 k-points, 5 steps): 25 s on 4 vCPUs (Intel Xeon).", "Our DFT code, r²SCAN+rVV10 single point with band energies (8 atoms, 48 k-points, bands at 109 k-points): 10 s on 16 vCPUs (Intel Xeon).", "Our DFT code, r²SCAN+rVV10 single point with band energies, 2 runs (8 atoms, 48 k-points): 12 s (bands at 10 k-points) and 29 s (bands at 49 k-points) on 4 vCPUs (Intel Xeon).", "Our DFT code, r²SCAN+rVV10+SOC single point with band energies (8 atoms, 32 k-points, bands at 12 k-points): 9 s on 16 vCPUs (Intel Xeon).", "Together these used 13 vCPU-minutes."]}}